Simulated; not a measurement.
{"material": "amorphous Si₂₃As₁₈Se₄₁Te₁₈", "nominal_atomic_percent": {"As": 18.0, "Se": 41.0, "Si": 23.0, "Te": 18.0}, "how_its_cells_were_made": "A learned potential (a NEP) cooled 6 melts of about 100 atoms (starting temperature 1200 K) at 0.7 K/ps, under 0.3 GPa, and another, PET-MAD, annealed them. VASP, in r²SCAN+rVV10 without spin, then relaxed each glass's atoms and volume at 0 K. The melts were cooled under a load, which was chosen to bring six trial glasses near their measured densities. So fast a quench leaves more disorder than a real glass has, and the composition may really crystallise or unmix.", "cell": "Number 1 of 6. One cell's values scatter about the glass's.", "atoms_in_the_cell": {"As": 18, "Se": 41, "Si": 23, "Te": 18}, "structure": {"method": "A learned potential's quench, last relaxed in r²SCAN+rVV10 by our DFT code.", "cubic_cell_side_angstrom": 14.665, "positions_angstrom": {"As": [[14.53, 7.64, 2.33], [7.75, 10.1, 1.1], [3.87, 13.99, 11.41], [0.18, 0.27, 9.9], [5.4, 2.29, 10.38], [7.2, 9.19, 9.17], [8.79, 5.45, 9.52], [4.06, 3.08, 12.31], [7.12, 0.18, 8.36], [12.44, 14.56, 10.48], [7.38, 13.56, 10.46], [9.49, 8.07, 11.92], [3.53, 0.92, 9.48], [4.81, 14.16, 7.91], [9.35, 7.89, 9.44], [6.12, 11.2, 14.01], [14.46, 11.44, 0.06], [6.08, 0.41, 11.96]], "Se": [[11.67, 5.54, 11.62], [12.88, 3.23, 4.86], [14.51, 13.83, 14.45], [12.45, 2.27, 13.39], [13.96, 12.48, 7.73], [1.77, 11.36, 10.41], [8.72, 13.3, 1.36], [4.06, 6.46, 1.22], [0.62, 4.84, 13.51], [14.51, 6.42, 6.09], [7.07, 5.59, 11.2], [2.08, 8.49, 8.02], [12.38, 4.78, 1.38], [5.06, 13.3, 0.15], [3.8, 5.35, 11.53], [14.33, 13.34, 3.51], [0.29, 2.06, 1.87], [9.34, 4.42, 14.17], [10.95, 0.39, 7.26], [2.91, 7.88, 4.55], [12.26, 9.21, 6.59], [8.69, 1.23, 4.84], [5.19, 8.19, 10.18], [5.76, 5.21, 4.26], [13.04, 12.46, 11.47], [13.71, 9.23, 9.84], [10.82, 5.86, 6.3], [5.96, 3.43, 13.79], [0.41, 5.71, 9.75], [8.82, 9.28, 6.18], [7.42, 7.86, 0.14], [1.94, 8.13, 12.05], [2.05, 4.62, 3.58], [1.02, 1.55, 11.83], [7.67, 12.97, 6.92], [6.17, 9.49, 2.89], [6.31, 13.08, 3.76], [3.84, 5.32, 7.73], [4.25, 9.75, 14.37], [5.66, 8.08, 6.61], [10.52, 11.61, 8.79]], "Si": [[11.95, 13.38, 8.45], [5.69, 5.79, 6.49], [10.62, 8.01, 5.53], [6.55, 0.59, 4.31], [14.21, 3.21, 12.27], [5.42, 8.3, 1.09], [9.43, 14.01, 5.91], [14.22, 11.45, 9.79], [3.8, 6.08, 3.46], [10.57, 10.72, 6.64], [1.6, 5.87, 11.71], [7.78, 3.92, 12.54], [12.7, 5.5, 5.05], [13.83, 0.06, 1.75], [12.93, 2.9, 2.59], [1.32, 9.13, 10.1], [12.52, 6.48, 2.91], [13.36, 4.45, 10.53], [10.79, 3.63, 12.59], [1.05, 6.63, 4.15], [0.53, 11.52, 2.35], [4.15, 7.54, 8.26], [6.57, 13.99, 1.64]], "Te": [[10.37, 10.67, 13.12], [9.4, 13.61, 13.58], [12.3, 3.19, 8.67], [6.1, 1.77, 2.15], [12.03, 10.65, 0.74], [3.04, 11.43, 2.63], [5.2, 12.06, 10.22], [14.66, 1.97, 7.94], [11.48, 0.9, 2.15], [10.69, 12.27, 4.64], [10.46, 7.92, 3.01], [2.39, 0.16, 4.83], [7.64, 4.46, 7.34], [2.77, 12.15, 5.27], [9.16, 2.26, 11.2], [7.74, 9.97, 11.64], [14.09, 9.76, 3.79], [4.7, 1.4, 5.98]]}}, "density": {"method": "The volume that VASP's r²SCAN+rVV10 gave after the learned potential's quench.", "known_error": "It was about 4% under the measured density in 32 chalcogenide glasses and films.", "g_per_cm3": 3.96}, "thermal_conductivity": {"method": "Calculated by the harmonic theory of Allen and Feldman, in r²SCAN+rVV10 without spin, by our plane-wave PAW DFT code. That relaxed the cell's atoms again at its volume, to 0.003 eV/Å, and found its force constants by perturbation theory, at 300 eV and Γ. They were interpolated to 4×4×4 wavevectors, with the long-ranged forces of the Born charges. A mode's diffusivity sums its couplings to the others by the heat flux, and we gave that sum's delta function a Gaussian's standard deviation of 0.44 meV, which is four spacings of the lower half of the modes. The modes have Bose–Einstein statistics, and the structure is frozen at every temperature. Anharmonicity, the long free paths of sound waves, any electrons' heat and a film's interfaces are left out.", "known_error": "It usually reads low, and it failed its check on changes. For about 35 chalcogenide glasses and films at room temperature, it gave a median of about 0.75 of the measured value, and 0.6 to 1.15 for eight in ten. Most bulk selenides read about 0.7, as did Ge₂Sb₂Te₅, the best-measured film, while one laboratory's films and two Te-rich glasses mostly read high. It followed the changes among bulk Ge–Ga–Se glasses, but among like tellurides it did worse than assuming none. Other temperatures are unchecked, and many such glasses soften or crystallise below 600 K.", "at_300_k_w_per_m_k": 0.129, "along_x_y_and_z_at_300_k_w_per_m_k": [0.153, 0.132, 0.102], "by_temperature_w_per_m_k": {"100 K": 0.113, "150 K": 0.121, "200 K": 0.125, "250 K": 0.128, "300 K": 0.129, "400 K": 0.131, "500 K": 0.132, "600 K": 0.132}}, "dielectric_response": {"method": "Perturbation theory in r²SCAN+rVV10 by our DFT code, on one shifted k-point, with the ions' part from the harmonic modes at Γ. One soft mode can dominate that part in a cell.", "known_error": "These weren't checked against measurements, and defect levels in a quenched cell's gap can inflate them. In 99 chalcogenide cells the electronic constant was a median 6% above that of a method in VASP, and the static one 9%. In this cell, the program warned that the k-points may be too few for this response.", "electronic_dielectric_constant": 7.09, "static_dielectric_constant": 11.1, "mean_born_charges_e": {"As": 0.53, "Se": -1.26, "Si": 2.16, "Te": -0.43}}, "run_times": ["r²SCAN+rVV10 relaxation, perturbation theory with a field and Allen–Feldman sums in our DFT code (100 atoms): 940 s on 16 vCPUs (AMD EPYC)."]}